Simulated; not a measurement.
{"formula": "Ti4Pd3Zn2", "space_group": "P-3m1", "property": "magnetic ground state among collinear orders", "method": {"name": "r²SCAN", "program": "dft", "known_error": "On metals with no moment on V to Ni or in an f shell in our tests, it told rightly whether a magnet has a net moment or is an antiferromagnet in 4 of 7, gave moments to 7 of 18 that have no magnetic order, and made weak magnets' moments several times too large. Its competing phases and elements may have used any of our builds. Put on one zero, their energies agreed within 0.13 meV per atom in nine of ten, but about one magnetic run in fifty ended in another state."}, "notes": ["The moments are spins alone, and a site's is that within a sphere whose radius is about 0.4 of its atom's shortest bond.", "A label such as Ti1 counts that element's sites, in the structure's order.", "The polarisation is averaged over about 0.1 eV.", "r²SCAN can give a metal moments that are too large, or that the real one lacks, and can choose the wrong order."], "caution": "Some of these results are doubtful; see the notes after them.", "structure": {"cell": {"a": 4.483, "c": 7.994}, "sites": [["Ti", "2c", 0, 0, 0.3332], ["Ti", "2d", "1/3", "2/3", 0.0964], ["Pd", "1a", 0, 0, 0], ["Pd", "2d", "1/3", "2/3", 0.4179], ["Zn", "2d", "1/3", "2/3", 0.7493]], "relaxed_in": "r²SCAN", "starting_structure": "a calculated one from the Alexandria database"}, "values": {"magnetic_order": "ferromagnetic", "kind_of_order_is_decided_in_this_method": true, "net_moment_μB_per_formula_unit": 1.67, "magnetisation_T": 0.14, "site_moments_μB": {"Ti1": -0.21, "Ti2": 0.72, "Pd1": 0.17}, "spin_polarisation_at_fermi_level_percent": 1, "list_of_orders": [{"order": "parallel spins", "energy_meV_per_magnetic_atom": 0}, {"order": "spins opposed in none of the Ti2–Ti2 pairs at 3.01 Å and all at 6.95 Å (0.7 μB on only half of the Ti)", "energy_meV_per_magnetic_atom": 5.9}, {"order": "spins opposed in 1/6 of the Ti2–Ti2 pairs at 3.01 Å, 5/6 of the Ti1–Ti2 pairs at 3.21 Å and 1/3 of the Ti2–Ti2 pairs at 6.95 Å", "energy_meV_per_magnetic_atom": 22}]}, "ground_state": {"method": "r²SCAN", "program": "dft", "energy_above_hull_meV_per_atom": 89}, "notes_on_the_results": {"notes": ["By their coarse meshes of k-points, the list's energies can be several meV off.", "This is the lowest state found from ten collinear starts. The list's distances and energies, per magnetic atom, are from rougher runs with fewer k-points, on the structure relaxed from parallel spins. With the full k-points, and relaxed only where that promised a gain, the best other state lies 6.2 meV per magnetic atom higher. The list leaves out further states, from +39 up. The atoms that count as magnetic here are half of the Ti."]}}